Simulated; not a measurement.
{"formula": "KNaCmNbO5", "space_group": "P4/nmm", "property": "refractive index and optical absorption", "method": {"name": "r²SCAN by independent particles, moved to HSE06's gap, without excitons, local fields, phonons or spin–orbit coupling", "program": "dft", "known_error": "We have no test on magnets, and in our tests on 54 other crystals with direct gaps over 1.2 eV, it missed the refractive index measured below the gap by 3% on average."}, "notes": ["In a magnet one shift for all transitions is crude, and those within an ion's own shell, which colour many such crystals, are missing. If p, d or f levels of Cm form a band edge, spin–orbit coupling mixes them, which can brighten a weak or forbidden transition, though not one that parity forbids, and can shrink the spread between polarisations. r²SCAN misplaces the f levels of Cm, so the transitions from or to them are unreliable.", "Spin–orbit coupling, which is left out, narrows the band gap by an estimated 0.28 eV, and may move the onsets by as much.", "The onsets share the error of HSE06's gap. We have no test on such magnets, and in our tests on four magnetic dioxides of actinides HSE06 missed the measured gap by 0.3 eV on average.", "The remaining notes are on the crystal's structure and ground state.", "Nearly all the compounds of Cm from which the hull is built are copies of like elements' compounds, so a missing competing phase is likelier than usual.", "The gap in r²SCAN is typically 20 to 30% too narrow, by our tests.", "With spin–orbit coupling a gap in r²SCAN is usually too narrow, so it needn't be nearer the real one than the gap without.", "r²SCAN can choose the wrong magnetic order, or give one to a crystal that really has none."], "structure": {"origin_choice": 2, "cell": {"a": 5.719, "c": 8.229}, "sites": [["K", "2a", 0.75, 0.25, 0], ["Na", "2c", 0.25, 0.25, 0.2421], ["Cm", "2b", 0.75, 0.25, 0.5], ["Nb", "2c", 0.25, 0.25, 0.743], ["O", "2c", 0.25, 0.25, 0.9664], ["O", "8j", 0.0194, 0.0194, 0.6715]], "relaxed_in": "r²SCAN", "starting_structure": "a guess, made by putting other elements into another crystal's structure, with its cell estimated from like compounds, by learned potentials and a fit to DFT's volumes"}, "values": {"refractive_index_at_long_wavelengths": 1.9, "electronic_permittivity": 3.61, "refractive_index_at_589_nm": 1.93, "refractive_index_at_589_nm_by_polarisation": {"across c": 1.94, "along c": 1.92}, "birefringence_at_long_wavelengths": 0.016, "birefringence_at_589_nm": 0.02, "abbe_number": 37, "onset_of_direct_absorption_at_1_per_μm_eV": 5.06, "onset_above_band_gap_eV": 0.87, "onset_of_direct_absorption_at_10_per_μm_eV": 5.45, "direct_absorption_at_589_nm_per_μm": 0, "efficiency_of_an_ideal_solar_cell_0.5_μm_thick_by_direct_absorption_percent": 0.0}, "ground_state": {"method": "r²SCAN", "program": "dft", "energy_above_hull_meV_per_atom": 0, "magnetic_order": "antiferromagnetic"}, "notes_on_the_results": {"notes": ["Every transition is moved up by 1.30 eV, which makes the least direct gap 4.20 eV, as in HSE06. That is also its band gap, to within 0.02 eV.", "The transition across r²SCAN's least direct gap, at Z, is forbidden or nearly so: its Kane energy 2|p|²/m is under 0.01 eV. The first transition at that point whose mean Kane energy is 1 eV or more lies 1.96 eV higher.", "Direct absorption that is under 1 per μm, but can still matter in a thick piece, begins at the least direct gap of 4.20 eV.", "Some polarisation reaches 1 per μm at 4.86 eV, and at 5.41 eV all of them do, a spread of 0.55 eV. By axis, it is first reached at 4.86 eV across c and 5.41 eV along c. In between, the strongest absorption falls back to 0.53 per μm, at 4.98 eV.", "Up to 11 eV, the mean ε₂, smoothed by 0.1 eV, has 5 peaks, of which the lowest in energy and the most prominent are 1.6 at 5.6 eV, 2.3 at 6.3 eV, 5.4 at 7.9 eV and 5.0 at 9.4 eV."]}, "run_times": {"this_property": ["HSE06 single point (18 atoms, 32 k-points, spin-polarised): 1.8 min on 16 vCPUs (Intel Xeon).", "r²SCAN single point with independent-particle optics (18 atoms, 150 k-points, 91 empty bands, k·p interpolation between the k-points, spin-polarised): 11 min on 4 vCPUs (AMD EPYC).", "r²SCAN single point with independent-particle optics (18 atoms, 150 k-points, 1 k-point for the optics, 64 empty bands, spin-polarised): 71 s on 16 vCPUs (Intel Xeon).", "Together these used 93 vCPU-minutes."]}}